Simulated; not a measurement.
{"material": "LaIr₅ on GaN(0001)", "family": "contacts to nitride semiconductors", "design": {"semiconductor": "GaN", "face": "(0001)", "contact": "LaIr5"}, "name": "LaIr₅ on GaN(0001)", "semiconductor": "GaN", "semiconductor_face": "(0001)", "contact": "LaIr5", "contact_structure": "relaxed from COD 1523280", "contact_space_group": "P6/mmm", "spin": "none, so any magnetic order is left out", "terminating_element": null, "segregated_element": null, "method": "Periodic cells of alternating semiconductor and contact, each with two interfaces and its own orientation of the contact, which takes the strain. The learned potential PET-MAD chose each cell's endings and arrangement. Our DFT code then relaxed all but the semiconductor's middle in r²SCAN (PAW, 480 eV). A barrier joins r²SCAN's Fermi level to the bulk's HSE06 band edges through the electrostatic potential in that middle, with spin–orbit coupling in the valence edge. It is the named face's, and the interface energy is the mean of that face's and the opposite one's. The interface energy is against the bulk semiconductor and the strained contact, whose strain energy is the learned potential's, at the chemical potentials given, which are in the middle of any range that is left free, and against the pure element for any added atoms. That with no reservoir has each cell at the potentials that favour it least, of those that the two crystals allow. A relaxation has settled once its forces are under 0.12 eV/Å and the next step promises under 0.03 eV, or once they are under 0.35 eV/Å and two steps have gained under 0.03 eV.", "check_against_measurements": {"summary": "This method failed its comparison with measurements on such contacts. Against published electron barriers of 13 contacts on GaN and AlN, it was 1.16 eV off (root mean square), though studies of n-type and p-type layers differ by more than that among themselves. Within one study, the difference between two contacts was 1.00 eV off, which is worse than the 0.42 eV of predicting none. AlGaN₂, BN, most compounds and interface energies are unchecked. That comparison came before the search was made to favour stoichiometric faces, and a rerun of most of its cases was still worse than predicting none. The calculated gaps of GaN and AlN are 3.15 and 5.61 eV, against a measured 3.43 (Liu et al., MRS Proceedings) and 6.02 (Physical Review B 82, 075208, 2010). So these values are this method's, and aren't known to be a real contact's.", "properties": {}}, "notes": ["with one cell, the barrier is that of the arrangement found, and another search could give a different one", "on this polar face the barrier is rough, as the potential's slope in the semiconductor's middle is followed in a straight line to the face", "every interface is clean and at 0 K; the search lets the outer 3 to 4 Å of each crystal mix, which for a reactive metal can take up most or all of the contact, as that may be only 11 Å thick", "the search is short and can miss the lowest arrangement, and the barriers have no image lowering or band bending", "the k-mesh is shifted to leave out the zone's centre, so states at a band's very edge aren't sampled; a negative barrier means that the Fermi level lies in the band, and its size is rough", "VASP supplied the band edges' small steps from the k-mesh to the true extrema, and the spin–orbit shift", "in choosing the cells, any more or less N than a stoichiometric face has was priced at whichever end of the semiconductor's range of chemical potentials favours it least", "the search could add or remove outer atoms, so the element that meets the contact needn't be the one that usually ends this face"], "caution": "Some of these results are doubtful; see the notes after them.", "electron_barrier_eV": -0.42, "hole_barrier_eV": 3.57, "hse06_band_gap_eV": 3.15, "interface_energy_J_per_m2": 0.21, "interface_energy_with_no_reservoir_J_per_m2": 0.78, "values_are": "means over the cells", "cells_without_a_result": 0, "barrier_standard_error_eV": 0.27, "barrier_standard_error_is": "from the 0.27 eV by which such a contact's cells usually scatter", "chemical_potentials_against_the_elements_eV": {"Ga": -0.65, "N": -0.65, "La": -0.94, "Ir": -0.19}, "cells": [{"contact_face": "(0001)", "contact_strains_percent": [3.2, 3.2], "area_angstrom2": 26.4, "formula": "Ga27Ir15La5N27", "electron_barrier_eV": -0.42, "hole_barrier_eV": 3.57, "interface_energy_J_per_m2": 0.21, "rough_electron_barrier_at_the_opposite_face_eV": 1.69, "k_mesh": [6, 6, 1], "largest_force_eV_per_angstrom": 0.113, "relaxation_settled": true, "thickest_mixed_layer_angstrom": 0.0, "contact_atoms": 20, "contact_atoms_over_3.6_angstrom_from_the_semiconductors": 12, "structure_from_the_learned_potential": {"lattice_angstrom": [[0.0, 5.523, 0.0], [-4.783, -2.761, 0.0], [0.992, -1.492, 38.438]], "species": ["Ir", "Ir", "Ir", "La", "Ga", "Ir", "N", "N", "N", "Ga", "Ga", "Ga", "N", "N", "N", "Ga", "Ga", "Ga", "N", "N", "N", "Ga", "Ga", "Ga", "N", "N", "N", "Ga", "Ga", "Ga", "N", "N", "N", "Ga", "Ga", "Ga", "N", "N", "N", "Ga", "Ga", "Ga", "N", "N", "N", "Ga", "Ga", "Ga", "N", "N", "Ga", "Ga", "Ga", "N", "N", "N", "Ga", "Ga", "N", "La", "Ir", "La", "Ir", "Ir", "Ir", "Ir", "Ir", "La", "Ir", "Ir", "Ir", "Ir", "Ir", "La"], "cartesian_positions_angstrom": [[-0.922, 1.565, -14.993], [-3.289, 2.951, -14.699], [-0.973, 4.32, -14.53], [-3.338, 0.225, -13.112], [-0.177, 0.318, -12.676], [-1.572, 2.611, -12.636], [-4.779, -2.757, -10.732], [-3.188, -0.003, -10.672], [-1.584, 2.75, -10.658], [-1.605, -0.894, -10.066], [-3.207, 1.817, -10.052], [-4.741, -0.923, -10.028], [-1.584, 4.602, -8.111], [-0.001, 1.835, -8.088], [-3.191, 1.85, -8.104], [-3.182, 0.002, -7.466], [-1.594, 2.766, -7.462], [0.0, -0.002, -7.448], [-3.186, 0.0, -5.513], [0.001, -0.0, -5.503], [-1.594, 2.762, -5.511], [0.002, 1.844, -4.871], [-1.594, -0.921, -4.868], [-3.186, 1.84, -4.869], [0.0, 1.841, -2.917], [-1.594, -0.92, -2.917], [-3.188, 1.841, -2.917], [-3.188, 0.0, -2.277], [0.0, 0.0, -2.277], [-1.594, 2.761, -2.277], [-3.188, 0.0, -0.32], [0.0, 0.0, -0.32], [-1.594, 2.761, -0.32], [0.0, 1.841, 0.32], [-1.594, -0.92, 0.32], [-3.188, 1.841, 0.32], [0.0, 1.841, 2.277], [-1.594, -0.92, 2.277], [-3.188, 1.841, 2.277], [-3.188, 0.0, 2.917], [0.0, 0.0, 2.917], [-1.594, 2.761, 2.917], [-3.189, 0.001, 4.881], [-0.002, 0.0, 4.89], [-1.596, 2.761, 4.921], [0.022, 1.834, 5.491], [-1.6, -0.896, 5.491], [-3.208, 1.826, 5.491], [-4.764, -0.92, 7.486], [-3.202, 1.821, 7.494], [-1.599, 2.757, 7.774], [-4.782, -2.764, 8.16], [-3.192, 0.005, 8.226], [-1.608, 4.616, 7.488], [-0.072, 0.039, 10.029], [-3.238, -0.04, 10.134], [-1.61, -0.678, 10.88], [-4.727, -1.007, 10.856], [-1.435, 3.022, 11.544], [-3.558, 1.695, 11.964], [-0.649, 1.502, 13.152], [-2.159, -1.309, 13.977], [-4.576, -2.757, 15.095], [-4.615, 0.012, 15.468], [-2.217, 1.404, 15.486], [-3.935, 1.628, 17.408], [-0.485, 1.092, 17.406], [-2.211, -1.397, 17.654], [-4.579, -0.037, 19.306], [-2.218, 1.357, 19.48], [-4.62, -2.808, 19.745], [-3.91, 1.076, 21.648], [-0.602, 1.644, 21.584], [-2.26, -1.4, 21.554]]}, "structure_relaxed_in_r2scan": {"lattice_angstrom": [[0.0, 5.523, 0.0], [-4.783, -2.761, 0.0], [1.107, -1.584, 38.434]], "species": ["Ir", "Ir", "Ir", "La", "Ga", "Ir", "N", "N", "N", "Ga", "Ga", "Ga", "N", "N", "N", "Ga", "Ga", "Ga", "N", "N", "N", "Ga", "Ga", "Ga", "N", "N", "N", "Ga", "Ga", "Ga", "N", "N", "N", "Ga", "Ga", "Ga", "N", "N", "N", "Ga", "Ga", "Ga", "N", "N", "N", "Ga", "Ga", "Ga", "N", "N", "Ga", "Ga", "Ga", "N", "N", "N", "Ga", "Ga", "N", "La", "Ir", "La", "Ir", "Ir", "Ir", "Ir", "Ir", "La", "Ir", "Ir", "Ir", "Ir", "Ir", "La"], "cartesian_positions_angstrom": [[-0.94, 1.554, -15.003], [-3.325, 2.943, -14.726], [-0.944, 4.308, -14.535], [-3.338, 0.206, -13.117], [-0.19, 0.325, -12.678], [-1.596, 2.591, -12.635], [-4.782, -2.758, -10.723], [-3.191, -0.004, -10.664], [-1.585, 2.751, -10.62], [-1.606, -0.904, -10.074], [-3.201, 1.822, -10.065], [-4.754, -0.92, -10.038], [-1.585, 4.603, -8.095], [0.002, 1.831, -8.073], [-3.194, 1.844, -8.09], [-3.183, -0.001, -7.475], [-1.594, 2.761, -7.476], [0.0, -0.005, -7.456], [-3.186, -0.0, -5.505], [0.001, -0.002, -5.494], [-1.594, 2.761, -5.506], [0.001, 1.842, -4.883], [-1.595, -0.922, -4.88], [-3.186, 1.839, -4.88], [0.0, 1.841, -2.917], [-1.594, -0.92, -2.917], [-3.188, 1.841, -2.917], [-3.188, 0.0, -2.277], [0.0, 0.0, -2.277], [-1.594, 2.761, -2.277], [-3.188, 0.0, -0.32], [0.0, 0.0, -0.32], [-1.594, 2.761, -0.32], [0.0, 1.841, 0.32], [-1.594, -0.92, 0.32], [-3.188, 1.841, 0.32], [0.0, 1.841, 2.277], [-1.594, -0.92, 2.277], [-3.188, 1.841, 2.277], [-3.188, 0.0, 2.917], [0.0, 0.0, 2.917], [-1.594, 2.761, 2.917], [-3.187, 0.009, 4.869], [0.0, 0.007, 4.881], [-1.595, 2.77, 4.893], [0.018, 1.847, 5.506], [-1.6, -0.896, 5.51], [-3.2, 1.836, 5.51], [-4.762, -0.897, 7.469], [-3.192, 1.838, 7.481], [-1.594, 2.774, 7.857], [-4.78, -2.746, 8.169], [-3.188, 0.018, 8.248], [-1.608, 4.627, 7.48], [-0.081, 0.112, 10.008], [-3.242, 0.017, 10.135], [-1.597, -0.535, 10.989], [-4.766, -0.935, 10.855], [-1.449, 3.07, 11.496], [-3.539, 1.748, 11.9], [-0.716, 1.34, 13.125], [-2.176, -1.41, 13.927], [-4.639, -2.822, 15.157], [-4.643, -0.064, 15.443], [-2.233, 1.328, 15.469], [-3.929, 1.584, 17.409], [-0.485, 1.036, 17.405], [-2.211, -1.449, 17.652], [-4.618, -0.051, 19.321], [-2.214, 1.302, 19.487], [-4.594, -2.821, 19.722], [-3.872, 1.008, 21.616], [-0.542, 1.615, 21.594], [-2.213, -1.459, 21.533]]}}], "notes_on_the_results": {"notes": ["at electron barriers under 0.29 eV the Fermi level is inside r²SCAN's own conduction band, whose electrons may hold the barrier up", "the search could add or remove atoms at the chemical potentials given, as if from a reservoir, and the interface energy includes what that gained; had the two crystals been their only source, with pure elements left over, the same cells would give 0.78 J/m², or less if those elements reacted in turn"]}, "run_times": ["structure search with the learned potential PET-MAD (74 atoms): 271 s on 16 vCPUs (Intel Xeon).", "r²SCAN relaxation in our DFT code (74 atoms): 120 s on 16 vCPUs (AMD EPYC).", "r²SCAN single point in our DFT code (74 atoms): 320 s on 16 vCPUs (AMD EPYC)."]}